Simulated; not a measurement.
{"formula": "Ca5MgGa2", "space_group": "I4/mcm", "property": "magnetic ground state among collinear orders", "method": {"name": "r²SCAN", "program": "dft", "known_error": "On metals with no moment on V to Ni or in an f shell in our tests, it told rightly whether a magnet has a net moment or is an antiferromagnet in 4 of 7, gave moments to 7 of 18 that have no magnetic order, and made weak magnets' moments several times too large. Its competing phases and elements may have used any of our builds. Put on one zero, their energies agreed within 0.13 meV per atom in nine of ten, but about one magnetic run in fifty ended in another state."}, "notes": ["The moments are spins alone, and a site's is that within a sphere whose radius is about 0.4 of its atom's shortest bond.", "The polarisation is averaged over about 0.1 eV."], "caution": "Some of these results are doubtful; see the notes after them.", "values": {"magnetic_order": "ferromagnetic", "kind_of_order_is_decided_in_this_method": false, "net_moment_μB_per_formula_unit": 0.28, "magnetisation_T": 0.013, "site_moments_μB": {"Mg": 0.07}, "spin_polarisation_at_fermi_level_percent": 4, "list_of_orders": [{"order": "parallel spins", "energy_meV_per_magnetic_atom": 0}, {"order": "no moments", "energy_meV_per_magnetic_atom": 1.6}]}, "structure": {"cell": {"a": 8.151, "c": 15.279}, "sites": [["Ca", "4c", 0, 0, 0], ["Ca", "16l", 0.1716, 0.6716, 0.1352], ["Mg", "4a", 0, 0, 0.25], ["Ga", "8h", 0.3865, 0.8865, 0]], "relaxed_in": "r²SCAN", "starting_structure": "a calculated one from the Alexandria database"}, "ground_state": {"method": "r²SCAN", "program": "dft", "energy_above_hull_meV_per_atom": 37}, "notes_on_the_results": {"notes": ["By their coarse meshes of k-points, the list's energies can be several meV off.", "The magnetic order is undecided, since no order with opposed spins was tried. The values are for parallel spins. DFT often gives a metal weak moments that the real one lacks, so this one's may not be real.", "This is the lowest state found from two collinear starts. The list's distances and energies, per Mg, are from rougher runs with fewer k-points, on the structure relaxed from parallel spins. With the full k-points, and relaxed only where that promised a gain, the best other state lies 1.3 meV per Mg higher. Most of the moment lies outside the spheres of the atoms that count as magnetic, so these energies aren't couplings between those atoms' spins."]}}